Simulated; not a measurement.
{"formula": "Rb2Sn(IO3)6", "space_group": "R-3", "property": "electronic permittivity and Born charges", "method": {"name": "HSE06 perturbation theory, with the ions held, on the structure from r²SCAN", "program": "dft", "known_error": "In our tests of HSE06 on 19 crystals without moments, the electronic permittivity was typically 2% from the measured one, and at worst 35% too low."}, "notes": ["The indices and the reflectance, at normal incidence, hold well below the gap and above the vibrations, and the polarisability is by Clausius and Mossotti's relation. A single permittivity is a mean over directions, and the single index and the reflectance follow from the mean electronic permittivity. The principal indices are listed lowest first, and the birefringence is their spread.", "Tensors have x along a and y in the plane of a and b, and a Born tensor is that of the atom at its site's listed position, with a row for each direction of the field. An element's sites are numbered in the structure's order.", "The structure's stability wasn't tested in HSE06.", "The values leave out spin–orbit coupling.", "The remaining notes are on the crystal's structure and ground state.", "The gap in r²SCAN is typically 20 to 30% too narrow, by our tests."], "structure": {"cell": {"a": 11.523, "c": 11.563}, "sites": [["Rb", "6c", 0, 0, 0.334], ["Sn", "3a", 0, 0, 0], ["I", "18f", 0.0177, 0.4033, 0.7786], ["O", "18f", 0.043, 0.5733, 0.3588], ["O", "18f", 0.0637, 0.1589, 0.1116], ["O", "18f", 0.0669, 0.5433, 0.1223]], "relaxed_in": "r²SCAN", "starting_structure": "a calculated one from the Materials Cloud three-dimensional crystals database, as copied in the data set Massive Atomic Diversity"}, "values": {"electronic_permittivity": 3.53, "refractive_index": 1.88, "principal_refractive_indices": [1.869, 1.869, 1.895], "birefringence": 0.025, "reflectance_below_the_gap": 0.093, "electronic_polarisability_Å3_per_formula_unit": 48.4, "electronic_permittivity_tensor": [[3.5, 0, 0], [0, 3.5, 0], [0, 0, 3.59]], "born_charges_e": [{"site": "Rb", "mean": 1.34, "tensor": [[1.4, 0, 0], [0, 1.4, 0], [0, 0, 1.22]]}, {"site": "Sn", "mean": 5.04, "tensor": [[5.52, -0.5, 0], [0.5, 5.52, 0], [0, 0, 4.07]]}, {"site": "I", "mean": 3.96, "tensor": [[3.61, 1.19, -0.1], [0.84, 4.04, 0.26], [0.03, -0.75, 4.22]]}, {"site": "O1", "mean": -1.62, "tensor": [[-1.01, 0.07, -0.23], [-0.1, -1.27, -0.5], [-0.6, 0.25, -2.59]]}, {"site": "O2", "mean": -1.91, "tensor": [[-1.37, 0.44, 0.15], [1.09, -3.06, -0.54], [0.31, -0.45, -1.29]]}, {"site": "O3", "mean": -1.72, "tensor": [[-1.89, 0.93, 0.6], [0.63, -1.83, -0.34], [0.82, -0.5, -1.43]]}]}, "ground_state": {"method": "r²SCAN", "program": "dft", "energy_above_hull_meV_per_atom": 0, "magnetic_order": "none"}, "run_times": {"this_property": ["HSE06 single point (27 atoms, 2×2×2 k-mesh): 12 s on 16 vCPUs (AMD EPYC).", "HSE06 DFPT permittivity and Born charges with their ground state (27 atoms, 2×2×2 k-mesh, further k-points of its own for the field's response): 65 s on 16 vCPUs (AMD EPYC).", "Together these used 21 vCPU-minutes."]}}